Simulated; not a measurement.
{"formula": "C13H16O4", "space_group": "P2_1", "property": "spin–orbit splittings at the band edges", "method": {"name": "r²SCAN with spin–orbit coupling", "program": "dft", "known_error": "In our tests on 11 semiconductors with no atom heavier than tellurium, r²SCAN's split-off energies were typically 5% under the measured ones (in Carrier and Wei, arXiv:cond-mat/0403409), while its gaps are usually too narrow, and its spin splittings have had only one test against measurement (Sakano et al., arXiv:1205.3005)."}, "notes": ["The bands, and so the gap, were made self-consistent with spin–orbit coupling, with no atom moved.", "Coordinates of k are in the reciprocal axes of the conventional cell.", "The remaining notes are on the crystal's structure and ground state.", "In a crystal of molecules, the gap in r²SCAN+rVV10 was typically 35 to 45% narrower than by G₀W₀ in our tests."], "values": {"r²SCAN_gap_without_the_coupling_eV": 4.51, "r²SCAN_gap_with_the_coupling_eV": 4.51, "valence_top_at": "near k = (0.5, 0.46, −0.5)", "conduction_bottom_at": "zone-boundary point k = (0.5, 0, −0.5)", "valence_spin_splitting_meV": 0, "conduction_spin_splitting_meV": 0, "conduction_spin_splitting_coefficient_α_eV_Å": "under 0.05"}, "structure": {"cell": {"a": 7.689, "b": 6.241, "c": 11.865, "beta": 95.84}, "sites": [["C", "2a", 0.0103, 0, 0.2803], ["C", "2a", 0.0348, 0.7123, 0.7821], ["C", "2a", 0.1204, 0.3167, 0.1677], ["C", "2a", 0.1308, 0.2444, 0.048], ["C", "2a", 0.1475, 0.3809, 0.6905], ["C", "2a", 0.2101, 0.6044, 0.5208], ["C", "2a", 0.2403, 0.4233, 0.6039], ["C", "2a", 0.2686, 0.8501, 0.6853], ["C", "2a", 0.2491, 0.1185, 0.006], ["C", "2a", 0.2804, 0.8639, 0.2301], ["C", "2a", 0.3096, 0.8068, 0.5666], ["C", "2a", 0.3681, 0.803, 0.1284], ["C", "2a", 0.4079, 0.0148, 0.0668], ["H", "2a", 0.0235, 0.3014, 0.9887], ["H", "2a", 0.0712, 0.6427, 0.5044], ["H", "2a", 0.0979, 0.0397, 0.3558], ["H", "2a", 0.0938, 0.4888, 0.1673], ["H", "2a", 0.1436, 0.6913, 0.8481], ["H", "2a", 0.1907, 0.2541, 0.7494], ["H", "2a", 0.2421, 0.2899, 0.2222], ["H", "2a", 0.2275, 0.0808, 0.9161], ["H", "2a", 0.2568, 0.562, 0.4397], ["H", "2a", 0.272, 0.9441, 0.5123], ["H", "2a", 0.2854, 0.6987, 0.0719], ["H", "2a", 0.3581, 0.3297, 0.5984], ["H", "2a", 0.4508, 0.7864, 0.5687], ["H", "2a", 0.4759, 0.1227, 0.1291], ["H", "2a", 0.4901, 0.721, 0.1561], ["H", "2a", 0.4988, 0.9736, 0.0053], ["O", "2a", 0.0931, 0.8439, 0.693], ["O", "2a", 0.1045, 0.8701, 0.2067], ["O", "2a", 0.3554, 0.9195, 0.3199], ["O", "2a", 0.3738, 0.8825, 0.7662]], "relaxed_in": "r²SCAN+rVV10", "starting_structure": "a measured one from the Crystallography Open Database"}, "ground_state": {"method": "r²SCAN+rVV10", "program": "dft", "energy_above_hull_meV_per_atom": 209, "magnetic_order": "none"}, "notes_on_the_results": {"notes": ["Without the coupling, neither edge is a threefold level that lies clear of the other bands, so no split-off energy is given.", "Spins at the valence edge: the band's two branches lie within 1 meV of each other. The edge lies 0.042 Å⁻¹ from the zone-boundary point k = (0.5, 0.5, −0.5), where time reversal makes them meet, and 2.2 meV higher than the band there. That is more than the splitting, so the edge has been moved by something else, and no linear coefficient describes it.", "Spins at the conduction edge: the band's two branches lie within 1 meV of each other. Near the zone-boundary point k = (0.5, 0, −0.5) they have no splitting that is linear in k, or one with a coefficient under 0.05 eV Å.", "The remaining notes are on the crystal's structure and ground state.", "Its volume ends 5% smaller than in the measured structure from which it began. The calculation leaves out thermal and zero-point expansion."]}, "run_times": {"this_property": ["r²SCAN single point, 2 runs (66 atoms): 9 s (18 k-points) and 27 s (72 k-points) on 16 vCPUs (Intel Xeon).", "r²SCAN single point with band energies, 3 runs (66 atoms, 18 k-points): from 34 s (bands at 15 k-points) to 55 s (bands at 72 k-points) on 16 vCPUs (Intel Xeon), summing to 2.2 min.", "r²SCAN+SOC single point with band energies (66 atoms, 18 k-points, with a search for the band edges over many further k-points): 3.4 min on 16 vCPUs (Intel Xeon).", "Together these used 99 vCPU-minutes."]}}